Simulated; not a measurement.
{"formula": "Na6HfF12", "space_group": "P-1", "property": "effective masses", "method": {"name": "r²SCAN without spin–orbit coupling or phonons, as the bare bands' conductivity masses, averaged over each edge's carriers at 300 K", "program": "The DFT code and BoltzTraP2 26.3.1"}, "notes": ["A carrier's mass is the harmonic mean over directions.", "The distance to the next band is the least at one k-point, among the states within 0.1 eV of the edge.", "The moments are held in their order, which a real crystal may have lost at 300 K. Another order, even of nearly the same energy, can halve or double a heavy mass.", "Values are capped at 50 mₑ. A heavier mass is only rough, and the interpolation's noise can make it far too light.", "The remaining notes are on the crystal's structure and ground state.", "Where the moments lie on non-metals, the gap in r²SCAN can be far narrower than a hybrid functional's.", "r²SCAN can choose the wrong magnetic order, or give one to a crystal that really has none."], "caution": "Some of these results are doubtful; see the notes after them.", "structure": {"cell": {"a": 6.443, "b": 6.508, "c": 6.607, "alpha": 102.79, "beta": 95.38, "gamma": 100.01}, "sites": [["Na", "2i", 0.1586, 0.2868, 0.6123], ["Na", "2i", 0.3135, 0.6086, 0.1233], ["Na", "2i", 0.3859, 0.8284, 0.7016], ["Hf", "1a", 0, 0, 0], ["F", "2i", 0.0383, 0.9276, 0.696], ["F", "2i", 0.0692, 0.3041, 0.9771], ["F", "2i", 0.1253, 0.5526, 0.4337], ["F", "2i", 0.3034, 0.9782, 0.0659], ["F", "2i", 0.4162, 0.5396, 0.8023], ["F", "2i", 0.4649, 0.143, 0.5878]], "relaxed_in": "r²SCAN", "starting_structure": "a calculated one from the Alexandria database"}, "values": {"electron_mass_mₑ": "over 50", "electron_masses_by_direction_mₑ": {"at 2° from [011]": 50, "at 21° from [110]": "over 50", "at 9° from [1−11]": "over 50"}, "electron_density_of_states_mass_mₑ": 19, "effective_density_of_conduction_states_at_300_K_per_cm3": 2.1e+21, "distance_to_the_next_conduction_band_of_its_spin_eV": 0.41, "hole_mass_mₑ": "over 50", "hole_masses_by_direction_mₑ": {"at 18° from [011]": "over 50", "at 13° from [1−11]": "over 50", "at 15° from [110]": "over 50"}, "hole_density_of_states_mass_mₑ": 23, "effective_density_of_valence_states_at_300_K_per_cm3": 2.8e+21, "distance_to_the_next_valence_band_of_its_spin_eV": 0.05}, "ground_state": {"method": "r²SCAN", "program": "dft", "energy_above_hull_meV_per_atom": 58, "magnetic_order": "antiferromagnetic", "kind_of_order_is_decided_in_this_method": false}, "notes_on_the_results": {"notes": ["Electrons: 49.9 mₑ at 2° from [011], 300 at 21° from [110] and 29000 at 9° from [1−11], with a harmonic mean of 130. Their density-of-states mass, with all bands and valleys, is 19.0 mₑ. At the edge's own wavevector, the next band of its spin lies 0.46 eV higher. Among the states within 0.1 eV of the edge, that vertical distance falls to about 0.41 eV.", "Holes: 100 mₑ at 18° from [011], 340 at 13° from [1−11] and 1300 at 15° from [110], with a harmonic mean of 230. Their density-of-states mass, with all bands and valleys, is 22.9 mₑ. At the edge's own wavevector, the next band of its spin lies 0.09 eV lower. Among the states within 0.1 eV of the edge, that vertical distance falls to about 0.05 eV.", "The gap of these bands, 0.85 eV, is well under HSE06's, 2.10, so their edges may be other states than the real ones, or have other shapes.", "The magnetic cell is twice as large as the crystal's primitive cell. That folds the bands, so the next band can be the same one, brought from another wavevector.", "The remaining notes are on the crystal's structure and ground state.", "The crystal's relaxation began in space group R-3 with 19 atoms in the primitive cell, and didn't keep that symmetry.", "Against the structure on which the magnetic orders were first compared, the lowest one's relaxation strains the crystal by up to 5.2% and shifts atoms by up to 0.25 Å."], "on_the_method": {"known_error": "We have no test on magnets or on bands as narrow as its electrons' and holes', whose masses depend strongly on the functional, and whose real carriers often hop as small polarons."}}, "run_times": {"this_property": ["r²SCAN single point with band energies, 6 runs (38 atoms, 6×6×6 k-mesh, spin-polarised): from 57 s (bands at 43 k-points) to 4.5 min (bands at 160 k-points) on 16 vCPUs, summing to 17 min.", "BoltzTraP2, band interpolation and Boltzmann transport (38 atoms, 22 bands, 69 irreducible k-points): 7 s on 4 vCPUs (AMD EPYC).", "Together these used 4.4 vCPU-hours."]}}